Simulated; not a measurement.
{"formula": "Bi12AlO20", "space_group": "I23", "property": "orbital make-up of the electronic states", "method": {"name": "r²SCAN, with Löwdin's projections of the states", "program": "our DFT code", "known_error": "In our tests on 61 crystals, our DFT code and VASP agreed within 0.05 eV on a centre and 1 point on a share nine times in ten, but another choice of orbitals often changes a share by 10 to 60% of itself, and typically moves a centre by 0.1 eV, or by 0.3 for an early metal's d and 0.7 for a metal's p."}, "notes": ["Our DFT code projects the states on free atoms' orbitals, made orthogonal by Löwdin's method, and our own script averages over energy, so counts and shares are approximate.", "A shell's centre is the mean energy of the middle 80% of its filled states, over all its element's atoms, and its marks are the means around their 10% and 90% points. Its count includes its share of the bonds, so a formally empty shell has one too.", "What a shell has below the lowest energy that is counted, as in the 2s bands of N, O and F, is left out, so its count can be short.", "Energies are from the Fermi level, and states are counted down to −12 eV, or −17 for Bi 6s. A shell may have gaps between its marks, so its centre is a mean and needn't be a level. Weight in a distant band can pull a mark far out, and the centre too.", "Densities of states are of both spins, and are converged to about 5%, except beside narrow peaks and in dips. Those at the Fermi level are averaged over about 0.1 eV, so beside a steep edge they take in its tail.", "The rest of the states lies in shells that aren't named, such as most elements' outer s, or in no orbital, as between the atoms.", "These states are calculated without spin–orbit coupling, which would split Bi 6p."], "caution": "The crystal's structure or ground state is in some doubt; see the notes after the results.", "values": {"filled_shells": {"Bi 6s": {"electrons_per_atom": 1.7, "centre_eV": -8.06, "lower_mark_eV": -9.9, "upper_mark_eV": -0.8}, "Bi 6p": {"electrons_per_atom": 1.4, "centre_eV": -3.33, "lower_mark_eV": -5.0, "upper_mark_eV": -1.1}, "Al 3p": {"electrons_per_atom": 0.7, "centre_eV": -3.13, "lower_mark_eV": -6.5, "upper_mark_eV": -0.9}, "O 2p": {"electrons_per_atom": 5.0, "centre_eV": -2.27, "lower_mark_eV": -5.3, "upper_mark_eV": -0.5}}, "states_at_the_fermi_level_per_eV_per_atom": 0.38, "mean_states_per_eV_per_atom_in_ranges_from_the_fermi_level": {"−1.5 to 0 eV": 0.8, "−0.3 to 0 eV": 0.7, "0 to 0.3 eV": 0.11, "0 to 1.5 eV": 0.021}, "shares_at_the_fermi_level_percent": {"O 2p": 77, "Bi 6s": 15, "Bi 6p": 6, "the rest": 2}, "states_at_the_fermi_level_per_eV_per_atom_of_its_element": {"Bi 6s": 0.16, "Bi 6p": 0.06, "Al 3p": 0.017, "O 2p": 0.49}}, "structure": {"cell": {"a": 10.104}, "sites": [["Bi", "24f", 0.0106, 0.1747, 0.3156], ["Al", "2a", 0, 0, 0], ["O", "8c", 0.1914, 0.1914, 0.1914], ["O", "8c", 0.398, 0.398, 0.398], ["O", "24f", 0.0161, 0.3664, 0.7518]], "relaxed_in": "r²SCAN", "starting_structure": "a calculated one from the Materials Project"}, "ground_state": {"method": "r²SCAN", "program": "our DFT code", "energy_above_hull_meV_per_atom": 31, "magnetic_order": "none"}, "notes_on_the_results": {"notes": ["Within 1.5 eV of the Fermi level the density of states, per eV and atom and averaged over about 0.1 eV, is highest (1.43) at −1.30 eV. It stays above half of that from −2.03 to −1.12 eV, which reaches beyond those 1.5 eV. Within 1.5 eV of the Fermi level it is lowest (0.000) at the upper end of that range.", "The remaining notes are on the crystal's structure and ground state.", "The ground state's Fermi level lies about 0.1 eV below a gap of about 2.8 eV, with 1 hole between them for every 33 atoms. A functional without exact exchange, or a high symmetry, can spread out a carrier that the real crystal traps."]}, "run_times": {"this_property": ["Our DFT code, r²SCAN single point with density of states (33 atoms, 5×5×5 k-mesh, 9×9×9 k-mesh for the density of states): 85 s on 16 vCPUs (AMD EPYC)."]}}